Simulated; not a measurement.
{"formula": "V2PdPt3", "space_group": "Cmmm", "property": "plasma frequency and Fermi velocity", "method": {"name": "r²SCAN", "program": "The DFT code and BoltzTraP2 26.3.1", "known_error": "In our tests on 28 metals, its plasma frequencies missed the measured ones by 13% in the median and were mostly too high, most of all in the magnets Fe and FeSn, at 1.7 and 2.6 times the measured."}, "notes": ["BoltzTraP2 interpolated the bands from 2414 irreducible k-points. The sums over the Fermi surface are at 300 K, without spin–orbit coupling, averaged over magnetic domains. The plasma frequency is Drude's, unscreened. All electrons are taken to have one mean free path λ, which isn't calculated. Correlations that make electrons heavier are left out.", "These are the figures of the magnetic order that is given, and can change much with that order.", "The remaining notes are on the crystal's structure and ground state.", "r²SCAN can give a metal moments that are too large, or that the real one lacks, and can choose the wrong order.", "r²SCAN's large moments on V made several metals' volumes over 5% too large in our tests."], "structure": {"cell": {"a": 3.907, "b": 11.633, "c": 3.862}, "sites": [["V", "4i", 0, 0.3311, 0], ["Pd", "2a", 0, 0, 0], ["Pt", "2c", 0.5, 0, 0.5], ["Pt", "4j", 0, 0.1692, 0.5]], "relaxed_in": "r²SCAN", "starting_structure": "a calculated one from the Alexandria database"}, "values": {"plasma_frequency_eV": 2.88, "rms_fermi_velocity_1e5_m_per_s": 2.26, "resistivity_times_mean_free_path_1e-16_ohm_m2": 14.9, "lowest_plasma_frequency_eV": 2.56, "highest_plasma_frequency_eV": 3.26, "resistivity_times_mean_free_path_along_best_axis_1e-16_ohm_m2": 12.0, "resistivity_times_mean_free_path_along_worst_axis_1e-16_ohm_m2": 18.9}, "ground_state": {"method": "r²SCAN", "program": "dft", "energy_above_hull_meV_per_atom": 41, "magnetic_order": "antiferromagnetic"}, "notes_on_the_results": {"notes": ["The plasma frequency is 3.26 eV along a, 2.79 along c and 2.56 along b, with a root mean square of 2.88. On their own k-mesh, these sums have 0.92 states per eV and atom at the Fermi level.", "The resistivity times λ is 12.0 × 10⁻¹⁶ Ω m² along a, 15.4 along c and 18.9 along b, with a harmonic mean of 14.9."]}, "run_times": {"this_property": ["r²SCAN single point with band energies, 13 runs (12 atoms, 486 k-points, spin-polarised): from 38 s to 2.2 min (both of those: bands at 320 k-points) on 16 vCPUs, summing to 17 min.", "BoltzTraP2, band interpolation and Boltzmann transport, 4 runs (12 atoms, 24 bands): from 5 s (117 irreducible k-points) to 31 s (2,414 irreducible k-points) on 4 vCPUs (Intel Xeon), summing to 50 s.", "Together these used 4.6 vCPU-hours."]}}